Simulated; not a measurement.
{"series": "Core levels after adsorption of Hacac on amorphous SiO₂", "what_changes": "how the surface is ended", "about": "These values are gathered from the members' own records, and the series may have further members that aren't given here. A pair of members is compared in the methods that have both. The methods disagree on it if two put it in opposite orders, each by more than any stated margin, and it's otherwise too close to tell if one is within that margin. Signs are counted likewise. A percentage is null where the mean size is within the margin. Agreement between methods doesn't show that they're right.", "quantities": [{"quantity": "O 1s binding energy from the clean face's vacuum level, in eV", "methods_and_checks": ["Plane-wave PAW DFT in VASP 6.6.1, as the difference of total energies with and without a core hole, corrected on a surface for the hole's periodic images. Each functional takes the same structure, which r²SCAN+rVV10 in our DFT code relaxed, mostly from a learned potential's proposal. Each element's binding energies are tied to one measured line, so the functionals' agreement on their size shows little, and it's their changes between members that test them. The runs have a frozen core, and on our test molecules r²SCAN's 2p shifts of Al, Si, P and S were on average 6 to 7% larger than all-electron PySCF's, by up to 0.6 eV, and some metals' were off by as large a share or more. A small shift whose initial- and final-state parts nearly cancel can be off by a larger one. A member with unlike atoms of an element gives the sort that its note names. Unless the quantity names an element, that atom can be of another element from one member to the next, as the one that binds comes first. Outside metals each face has its own zero, its vacuum level, so a change of binding energy between faces includes that of their potentials, and spectra wouldn't show it as it stands. Members can differ in their site and coverage, and their own records have the known errors."], "members": [{"member": "amorphous SiO₂ with 4.1 OH per nm²", "note": "1s of O in Hacac (which has no bond to the surface), bonded to H and C; its sort is unchecked against measurements", "r²SCAN": 538.79, "HSE06": 538.76, "PBEsol": 538.76}, {"member": "dried amorphous SiO₂, with strained, exposed Si and 1.4 free OH per nm²", "note": "1s of O in Hacac, bonded to C, and to Si of the surface; its sort is unchecked against measurements", "r²SCAN": 538.81, "HSE06": 538.79, "PBEsol": 538.82}]}, {"quantity": "shift from free Hacac's O bonded to H and C, in eV", "methods_and_checks": ["Plane-wave PAW DFT in VASP 6.6.1, as the difference of total energies with and without a core hole, corrected on a surface for the hole's periodic images. Each functional takes the same structure, which r²SCAN+rVV10 in our DFT code relaxed, mostly from a learned potential's proposal. Each element's binding energies are tied to one measured line, so the functionals' agreement on their size shows little, and it's their changes between members that test them. The runs have a frozen core, and on our test molecules r²SCAN's 2p shifts of Al, Si, P and S were on average 6 to 7% larger than all-electron PySCF's, by up to 0.6 eV, and some metals' were off by as large a share or more. A small shift whose initial- and final-state parts nearly cancel can be off by a larger one. A member with unlike atoms of an element gives the sort that its note names. Unless the quantity names an element, that atom can be of another element from one member to the next, as the one that binds comes first. Outside metals each face has its own zero, its vacuum level, so a change of binding energy between faces includes that of their potentials, and spectra wouldn't show it as it stands. Members can differ in their site and coverage, and their own records have the known errors."], "members": [{"member": "amorphous SiO₂ with 4.1 OH per nm²", "note": "1s of O in Hacac (which has no bond to the surface), bonded to H and C; counted from free Hacac's O bonded to H and C; its sort is unchecked against measurements", "r²SCAN": 0.11, "HSE06": 0.09, "PBEsol": 0.04}, {"member": "dried amorphous SiO₂, with strained, exposed Si and 1.4 free OH per nm²", "note": "1s of O in Hacac, bonded to H and C; counted from free Hacac's O bonded to H and C; its sort is unchecked against measurements", "r²SCAN": 0.91, "HSE06": 0.92, "PBEsol": 0.83}], "agreement": {"margin": 0.1, "all methods": {"on_each_member's_sign": {"agree": 1, "disagree": 0, "too_close_to_tell": 1}, "on_each_pair's_order": {"agree": 1, "disagree": 0}}, "HSE06 against r²SCAN": {"on_each_member's_sign": {"agree": 1, "disagree": 0, "too_close_to_tell": 1}, "on_each_pair's_order": {"agree": 1, "disagree": 0}, "mean_difference": -0.005, "mean_absolute_difference_as_percent_of_the_mean_size": 2.9, "mean_absolute_difference_in_changes_between_members_as_percent_of_their_mean_size": 3.8}, "PBEsol against r²SCAN": {"on_each_member's_sign": {"agree": 1, "disagree": 0, "too_close_to_tell": 1}, "on_each_pair's_order": {"agree": 1, "disagree": 0}, "mean_difference": -0.075, "mean_absolute_difference_as_percent_of_the_mean_size": 14.7, "mean_absolute_difference_in_changes_between_members_as_percent_of_their_mean_size": 1.3}}}, {"quantity": "C 1s binding energy from the clean face's vacuum level, in eV", "methods_and_checks": ["Plane-wave PAW DFT in VASP 6.6.1, as the difference of total energies with and without a core hole, corrected on a surface for the hole's periodic images. Each functional takes the same structure, which r²SCAN+rVV10 in our DFT code relaxed, mostly from a learned potential's proposal. Each element's binding energies are tied to one measured line, so the functionals' agreement on their size shows little, and it's their changes between members that test them. The runs have a frozen core, and on our test molecules r²SCAN's 2p shifts of Al, Si, P and S were on average 6 to 7% larger than all-electron PySCF's, by up to 0.6 eV, and some metals' were off by as large a share or more. A small shift whose initial- and final-state parts nearly cancel can be off by a larger one. A member with unlike atoms of an element gives the sort that its note names. Unless the quantity names an element, that atom can be of another element from one member to the next, as the one that binds comes first. Outside metals each face has its own zero, its vacuum level, so a change of binding energy between faces includes that of their potentials, and spectra wouldn't show it as it stands. Members can differ in their site and coverage, and their own records have the known errors."], "members": [{"member": "amorphous SiO₂ with 4.1 OH per nm²", "note": "1s of C in Hacac (which has no bond to the surface), bonded to O and 2 C; its sort is unchecked against measurements", "r²SCAN": 292.95, "HSE06": 293.15, "PBEsol": 292.85}, {"member": "dried amorphous SiO₂, with strained, exposed Si and 1.4 free OH per nm²", "note": "1s of C in Hacac, bonded to O and 2 C; its own record has a doubt; its sort is unchecked against measurements. Its energy was slow to settle, probably as electrons drifted into a level that the hole pulls down, so every functional's value may include some or all of that transfer.", "HSE06": 294.04, "PBEsol": 293.72}]}, {"quantity": "shift from free Hacac's C bonded to O and 2 C, in eV", "methods_and_checks": ["Plane-wave PAW DFT in VASP 6.6.1, as the difference of total energies with and without a core hole, corrected on a surface for the hole's periodic images. Each functional takes the same structure, which r²SCAN+rVV10 in our DFT code relaxed, mostly from a learned potential's proposal. Each element's binding energies are tied to one measured line, so the functionals' agreement on their size shows little, and it's their changes between members that test them. The runs have a frozen core, and on our test molecules r²SCAN's 2p shifts of Al, Si, P and S were on average 6 to 7% larger than all-electron PySCF's, by up to 0.6 eV, and some metals' were off by as large a share or more. A small shift whose initial- and final-state parts nearly cancel can be off by a larger one. A member with unlike atoms of an element gives the sort that its note names. Unless the quantity names an element, that atom can be of another element from one member to the next, as the one that binds comes first. Outside metals each face has its own zero, its vacuum level, so a change of binding energy between faces includes that of their potentials, and spectra wouldn't show it as it stands. Members can differ in their site and coverage, and their own records have the known errors."], "members": [{"member": "amorphous SiO₂ with 4.1 OH per nm²", "note": "1s of C in Hacac (which has no bond to the surface), bonded to O and 2 C; counted from free Hacac's C bonded to O and 2 C (the mean of 2 such atoms, at 292.87 eV in r²SCAN); its sort is unchecked against measurements", "r²SCAN": 0.08, "HSE06": 0.11, "PBEsol": 0.0}, {"member": "dried amorphous SiO₂, with strained, exposed Si and 1.4 free OH per nm²", "note": "1s of C in Hacac, bonded to O and 2 C; counted from free Hacac's C bonded to O and 2 C (the mean of 2 such atoms, at 292.87 eV in r²SCAN); its own record has a doubt; its sort is unchecked against measurements. Its energy was slow to settle, probably as electrons drifted into a level that the hole pulls down, so every functional's value may include some or all of that transfer.", "HSE06": 0.99, "PBEsol": 0.86}]}, {"quantity": "shift from free Hacac's O bonded to C, in eV", "methods_and_checks": ["Plane-wave PAW DFT in VASP 6.6.1, as the difference of total energies with and without a core hole, corrected on a surface for the hole's periodic images. Each functional takes the same structure, which r²SCAN+rVV10 in our DFT code relaxed, mostly from a learned potential's proposal. Each element's binding energies are tied to one measured line, so the functionals' agreement on their size shows little, and it's their changes between members that test them. The runs have a frozen core, and on our test molecules r²SCAN's 2p shifts of Al, Si, P and S were on average 6 to 7% larger than all-electron PySCF's, by up to 0.6 eV, and some metals' were off by as large a share or more. A small shift whose initial- and final-state parts nearly cancel can be off by a larger one. A member with unlike atoms of an element gives the sort that its note names. Unless the quantity names an element, that atom can be of another element from one member to the next, as the one that binds comes first. Outside metals each face has its own zero, its vacuum level, so a change of binding energy between faces includes that of their potentials, and spectra wouldn't show it as it stands. Members can differ in their site and coverage, and their own records have the known errors."], "members": [{"member": "amorphous SiO₂ with 4.1 OH per nm²", "note": "1s of O in Hacac (which has no bond to the surface), bonded to C; counted from free Hacac's O bonded to C; its sort is unchecked against measurements", "r²SCAN": 0.42, "HSE06": 0.4, "PBEsol": 0.36}, {"member": "dried amorphous SiO₂, with strained, exposed Si and 1.4 free OH per nm²", "note": "1s of O in Hacac, bonded to C, and to Si of the surface; counted from free Hacac's O bonded to C; its sort is unchecked against measurements", "r²SCAN": 1.6, "HSE06": 1.61, "PBEsol": 1.49}], "agreement": {"margin": 0.1, "all methods": {"on_each_member's_sign": {"agree": 2, "disagree": 0}, "on_each_pair's_order": {"agree": 1, "disagree": 0}}, "HSE06 against r²SCAN": {"on_each_member's_sign": {"agree": 2, "disagree": 0}, "on_each_pair's_order": {"agree": 1, "disagree": 0}, "mean_difference": -0.005, "mean_absolute_difference_as_percent_of_the_mean_size": 1.5, "mean_absolute_difference_in_changes_between_members_as_percent_of_their_mean_size": 2.5}, "PBEsol against r²SCAN": {"on_each_member's_sign": {"agree": 2, "disagree": 0}, "on_each_pair's_order": {"agree": 1, "disagree": 0}, "mean_difference": -0.085, "mean_absolute_difference_as_percent_of_the_mean_size": 8.4, "mean_absolute_difference_in_changes_between_members_as_percent_of_their_mean_size": 4.2}}}, {"quantity": "shift from free Hacac's C bonded to 3 H and C, in eV", "methods_and_checks": ["Plane-wave PAW DFT in VASP 6.6.1, as the difference of total energies with and without a core hole, corrected on a surface for the hole's periodic images. Each functional takes the same structure, which r²SCAN+rVV10 in our DFT code relaxed, mostly from a learned potential's proposal. Each element's binding energies are tied to one measured line, so the functionals' agreement on their size shows little, and it's their changes between members that test them. The runs have a frozen core, and on our test molecules r²SCAN's 2p shifts of Al, Si, P and S were on average 6 to 7% larger than all-electron PySCF's, by up to 0.6 eV, and some metals' were off by as large a share or more. A small shift whose initial- and final-state parts nearly cancel can be off by a larger one. A member with unlike atoms of an element gives the sort that its note names. Unless the quantity names an element, that atom can be of another element from one member to the next, as the one that binds comes first. Outside metals each face has its own zero, its vacuum level, so a change of binding energy between faces includes that of their potentials, and spectra wouldn't show it as it stands. Members can differ in their site and coverage, and their own records have the known errors."], "members": [{"member": "amorphous SiO₂ with 4.1 OH per nm²", "note": "1s of C in Hacac (which has no bond to the surface), bonded to 3 H and C; counted from free Hacac's C bonded to 3 H and C (the one at 290.88 eV in r²SCAN, 1.50 Å from its heavy neighbour); its sort is unchecked against measurements. Of its like atoms that share a line, only the one with the hole gives the shift. They differ in the gas, so a step to another member can include a change of atom.", "r²SCAN": -0.25, "HSE06": -0.27, "PBEsol": -0.32}, {"member": "dried amorphous SiO₂, with strained, exposed Si and 1.4 free OH per nm²", "note": "1s of C in Hacac, bonded to 3 H and C; counted from free Hacac's C bonded to 3 H and C (the one at 290.88 eV in r²SCAN, 1.50 Å from its heavy neighbour); its sort is unchecked against measurements. Of its like atoms that share a line, only the one with the hole gives the shift. They differ in the gas, so a step to another member can include a change of atom.", "r²SCAN": 0.45, "HSE06": 0.43, "PBEsol": 0.37}], "agreement": {"margin": 0.1, "all methods": {"on_each_member's_sign": {"agree": 2, "disagree": 0}, "on_each_pair's_order": {"agree": 1, "disagree": 0}}, "HSE06 against r²SCAN": {"on_each_member's_sign": {"agree": 2, "disagree": 0}, "on_each_pair's_order": {"agree": 1, "disagree": 0}, "mean_difference": -0.02, "mean_absolute_difference_as_percent_of_the_mean_size": 5.7, "mean_absolute_difference_in_changes_between_members_as_percent_of_their_mean_size": 0.0}, "PBEsol against r²SCAN": {"on_each_member's_sign": {"agree": 2, "disagree": 0}, "on_each_pair's_order": {"agree": 1, "disagree": 0}, "mean_difference": -0.075, "mean_absolute_difference_as_percent_of_the_mean_size": 21.4, "mean_absolute_difference_in_changes_between_members_as_percent_of_their_mean_size": 1.4}}}, {"quantity": "shift from free Hacac's C bonded to H and 2 C, in eV", "methods_and_checks": ["Plane-wave PAW DFT in VASP 6.6.1, as the difference of total energies with and without a core hole, corrected on a surface for the hole's periodic images. Each functional takes the same structure, which r²SCAN+rVV10 in our DFT code relaxed, mostly from a learned potential's proposal. Each element's binding energies are tied to one measured line, so the functionals' agreement on their size shows little, and it's their changes between members that test them. The runs have a frozen core, and on our test molecules r²SCAN's 2p shifts of Al, Si, P and S were on average 6 to 7% larger than all-electron PySCF's, by up to 0.6 eV, and some metals' were off by as large a share or more. A small shift whose initial- and final-state parts nearly cancel can be off by a larger one. A member with unlike atoms of an element gives the sort that its note names. Unless the quantity names an element, that atom can be of another element from one member to the next, as the one that binds comes first. Outside metals each face has its own zero, its vacuum level, so a change of binding energy between faces includes that of their potentials, and spectra wouldn't show it as it stands. Members can differ in their site and coverage, and their own records have the known errors."], "members": [{"member": "amorphous SiO₂ with 4.1 OH per nm²", "note": "1s of C in Hacac (which has no bond to the surface), bonded to H and 2 C; counted from free Hacac's C bonded to H and 2 C; its sort is unchecked against measurements", "r²SCAN": -0.08, "HSE06": -0.09, "PBEsol": -0.15}, {"member": "dried amorphous SiO₂, with strained, exposed Si and 1.4 free OH per nm²", "note": "1s of C in Hacac, bonded to H and 2 C; counted from free Hacac's C bonded to H and 2 C; its sort is unchecked against measurements", "HSE06": 0.98, "PBEsol": 0.88}]}]}